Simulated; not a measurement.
{"material": "amorphous SiO₂/largely crystalline HfO₂ with an oxide layer of 75% Zr and 25% P", "family": "dipole layers between amorphous silica and largely crystalline hafnia", "design": {"dopant": "P", "codopant": "Zr", "share": 75}, "added_cations_1e14_per_cm2": {"P": 1.81, "Zr": 5.44}, "method": "Learned potentials made this structure. NEP89 quenched the two films, and PET-MAD relaxed them, and then, with every mass set to 25 u, melted the middle of the stack at 5000 K, held it at 3200 K for 4.5 ps, cooled it to 1400 K in 9 ps and then to 100 K, and relaxed it. r²SCAN at 500 eV (PAW, Γ point, dipole correction) then relaxed it for up to 12 steps, towards 0.12 eV/Å. Atoms tagged 0 stayed where the potentials put them, and those tagged 2 moved as one body. The undoped stacks' and crystalline oxides' values were calculated beforehand in the DFT code, with the same PAW files. A threshold shift is the vacuum step of a blank, which is the same stack with a layer of HfO₂, less this stack's. In trials with P alone, no chain of bonds joined the silica to the hafnia in 3 of 16 cells. The shift of such a cell is that of two separate faces with the oxide between them, and not of a bonded gate stack.", "check_against_measurements": "This method missed its check: for six elements, differences between mean shifts were 0.32 V off, where 0.25 was allowed and predicting no change gives 0.44. That supports a large change's direction, and not its size. The other quantities are unchecked. No measured shift was compared for P. No measured shift was compared for Zr.", "limits": "There is no silicon channel, gate metal or fixed charge, and the layer was put at the interface by hand. The potentials have no explicit long-range electrostatics. PET-MAD's energies favour large dipoles more than r²SCAN's do, so it probably exaggerates differences between layers. The slab's free faces can set its gap. The melt's height is fixed by an assumed volume for each oxide, which the added thickness mostly repeats.", "note": "This is one small glass. Its step scatters from glass to glass by 0.6 to 1.2 V, depending on the layer, so only the mean of many is a prediction. A state's shares are as the DFT code divides it among the atoms, and another division would give other shares.", "zero_of_the_shifts": "The blank only adds HfO₂ to HfO₂, which should shift nothing, yet its vacuum step lies 0.26 ± 0.05 V from that of the stack with no layer, for an unknown cause. So the zero of these shifts is unsure by about that much, and those from the blank were mostly more negative than the measured ones. This layer's mean shift is negative from the blank and positive from the stack with no layer, so the calculation doesn't show which way it moves a threshold.", "threshold_shift_of_all_cells_V": {"mean": -0.114, "standard_error": 0.075, "cells": 125, "mean_from_the_stack_with_no_layer": 0.138}, "r2SCAN": {"vacuum_step_hafnia_less_silica_eV": -0.841, "slab_gap_eV": 4.443, "highest_filled_state_shares": {"O": 0.95, "Si": 0.0, "Hf": 0.05, "P": 0.0, "Zr": 0.0}, "lowest_empty_state_shares": {"O": 0.35, "Si": 0.01, "Hf": 0.16, "P": 0.0, "Zr": 0.47}, "threshold_shift_V": -0.436, "largest_force_left_eV_per_angstrom": 0.065, "dopants": {"P": {"effective_coordination_number": 3.93, "oxygen_bond_angstrom": 1.537, "share_of_its_oxygens_on_Si": 0.12, "share_of_its_oxygens_on_Hf": 0.38}, "Zr": {"effective_coordination_number": 5.24, "oxygen_bond_angstrom": 2.076, "share_of_its_oxygens_on_Si": 0.46, "share_of_its_oxygens_on_Hf": 0.31}}, "Si_O_Si_bridges": 40, "oxygens_on_one_Si": 15, "O_O_bonds": 0}, "structure_from_the_learned_potentials": {"cell_angstrom": [10.5, 10.5, 30.0], "elements": "O O O O O O Si O Si Si Si O O O O O Si Si Si O O O O O O Si Si Si O O O Si O O O O Si O O O O Si O O O O Si Si O O Si Si O O Si O O O O O Si Si Si Si O O O Si O O O Si O O Hf O O Hf Hf Hf O O O Hf O O O O Hf O O O Hf O O Hf O O O O Hf O Hf O O Hf O O O O O O Hf Hf Hf O Hf Hf O O O Hf Hf O Hf O O O Hf O Hf O O O O O O O O Hf Hf O O Hf P Zr P Zr O Zr Zr O O O O O Zr O O O O O O O O Zr O O O", "tags": "0100011001001011101011011001110111101000011011110111000011000001101010102222111211211221221221212221112212222111221111111222111212112121212222111111111111111111111111111", "positions_angstrom": [[2.609, 7.785, 8.533], [9.628, 3.055, 10.216], [5.663, 5.964, 8.75], [4.306, 8.141, 6.585], [8.296, 1.01, 6.421], [8.53, 7.473, 12.461], [9.784, 2.205, 16.001], [8.242, 5.737, 7.745], [5.286, 4.387, 8.684], [9.42, 6.334, 13.175], [10.488, 8.053, 6.699], [6.395, 3.799, 7.674], [2.825, 2.409, 11.917], [2.153, 3.563, 5.965], [0.046, 6.918, 14.225], [1.025, 9.563, 9.842], [1.122, 5.616, 11.447], [8.825, 5.439, 6.258], [1.26, 8.022, 9.394], [3.838, 4.085, 8.022], [4.035, 1.413, 9.627], [2.05, 5.561, 12.736], [0.274, 1.742, 6.255], [9.234, 3.704, 16.178], [7.199, 0.18, 13.358], [6.728, 1.001, 6.752], [0.624, 3.317, 6.499], [6.077, 10.005, 12.347], [7.733, 7.072, 9.994], [9.637, 0.496, 11.097], [6.477, 1.127, 8.38], [5.384, 0.494, 9.428], [10.08, 5.484, 11.95], [6.047, 0.334, 10.914], [5.404, 3.915, 10.25], [6.797, 8.0, 7.769], [0.581, 3.303, 9.614], [1.538, 8.068, 6.181], [9.853, 0.628, 8.449], [2.889, 5.972, 6.51], [6.051, 10.086, 6.328], [3.077, 9.846, 12.934], [1.329, 1.671, 9.881], [4.785, 4.361, 5.605], [2.868, 10.35, 11.366], [1.434, 4.397, 10.402], [2.872, 1.344, 10.751], [0.105, 0.362, 9.844], [9.567, 6.902, 5.961], [2.618, 8.342, 13.206], [7.573, 0.422, 15.002], [7.238, 7.204, 11.535], [9.976, 4.324, 5.929], [4.895, 9.647, 8.649], [7.15, 6.618, 8.562], [6.222, 2.207, 5.768], [2.251, 0.411, 13.833], [1.244, 7.022, 10.633], [7.487, 4.775, 5.496], [0.604, 3.731, 8.053], [3.409, 4.463, 6.488], [5.507, 8.925, 7.331], [6.265, 3.812, 6.054], [6.043, 4.258, 11.734], [6.305, 8.478, 11.855], [0.049, 7.833, 8.35], [8.553, 5.453, 14.188], [2.859, 7.511, 6.949], [0.048, 2.7, 12.944], [9.984, 9.557, 6.35], [8.945, 1.352, 14.847], [9.77, 0.587, 6.842], [8.923, 3.563, 22.49], [1.93, 8.814, 22.497], [7.174, 10.228, 22.976], [3.674, 1.168, 24.504], [9.245, 9.639, 18.653], [8.066, 8.407, 17.399], [1.998, 8.774, 20.347], [5.425, 2.315, 24.078], [0.036, 2.233, 20.4], [6.501, 1.299, 15.835], [3.679, 8.859, 24.456], [8.981, 8.772, 20.453], [3.564, 7.528, 20.5], [1.926, 6.092, 22.688], [7.176, 6.418, 24.5], [3.583, 2.23, 20.347], [7.175, 4.978, 22.974], [1.926, 3.564, 22.493], [3.623, 1.89, 16.891], [5.428, 3.561, 22.491], [3.675, 10.227, 22.979], [5.604, 6.556, 19.62], [8.925, 8.812, 22.494], [7.174, 5.632, 18.788], [0.177, 6.418, 24.502], [5.424, 0.84, 22.69], [7.176, 1.169, 24.5], [0.098, 10.064, 20.878], [1.898, 3.46, 20.34], [2.15, 7.618, 18.45], [8.924, 2.315, 24.075], [3.677, 3.61, 24.45], [3.53, 4.758, 20.747], [1.928, 7.563, 24.08], [1.926, 0.842, 22.689], [0.175, 1.17, 24.502], [3.677, 6.416, 24.5], [1.724, 2.287, 18.53], [7.458, 2.048, 20.508], [8.475, 7.067, 19.564], [0.175, 10.229, 22.978], [3.676, 4.978, 22.974], [8.892, 3.438, 20.462], [1.67, 4.918, 18.777], [5.421, 8.622, 20.199], [3.437, 0.914, 18.725], [7.147, 9.552, 20.907], [5.406, 1.48, 18.754], [0.166, 4.775, 20.882], [5.426, 7.564, 24.076], [1.926, 2.315, 24.078], [0.175, 8.86, 24.453], [5.71, 2.887, 20.298], [3.84, 10.014, 20.58], [9.074, 4.648, 18.815], [8.925, 0.839, 22.688], [3.665, 5.985, 19.089], [5.424, 8.812, 22.491], [10.493, 6.143, 19.102], [9.999, 7.057, 17.365], [5.426, 6.09, 22.685], [9.66, 1.474, 17.424], [7.173, 8.861, 24.45], [3.907, 4.364, 17.68], [7.176, 3.612, 24.452], [6.505, 8.779, 18.49], [0.172, 3.611, 24.449], [0.175, 4.979, 22.975], [8.926, 7.564, 24.079], [8.926, 6.091, 22.688], [1.718, 10.235, 18.939], [0.051, 0.762, 19.03], [4.482, 4.423, 14.389], [2.141, 6.783, 14.38], [3.163, 8.164, 17.305], [5.481, 2.618, 16.966], [3.218, 3.531, 14.713], [8.985, 2.233, 11.941], [2.218, 3.66, 16.938], [7.256, 3.24, 12.019], [7.88, 9.516, 15.756], [7.606, 6.42, 16.978], [2.436, 8.163, 15.978], [6.279, 3.824, 18.524], [9.605, 5.614, 15.908], [6.468, 5.816, 11.847], [1.23, 5.21, 15.926], [4.892, 4.095, 12.918], [7.175, 4.645, 20.819], [4.036, 5.861, 14.56], [5.573, 3.987, 15.34], [4.231, 7.076, 17.376], [4.684, 10.062, 13.156], [1.832, 2.31, 13.712], [3.776, 9.498, 17.735], [0.343, 7.57, 20.441], [0.891, 2.339, 15.624]]}, "structure_after_r2SCAN": {"cell_angstrom": [10.5, 10.5, 30.0], "elements": "O O O O O O Si O Si Si Si O O O O O Si Si Si O O O O O O Si Si Si O O O Si O O O O Si O O O O Si O O O O Si Si O O Si Si O O Si O O O O O Si Si Si Si O O O Si O O O Si O O Hf O O Hf Hf Hf O O O Hf O O O O Hf O O O Hf O O Hf O O O O Hf O Hf O O Hf O O O O O O Hf Hf Hf O Hf Hf O O O Hf Hf O Hf O O O Hf O Hf O O O O O O O O Hf Hf O O Hf P Zr P Zr O Zr Zr O O O O O Zr O O O O O O O O Zr O O O", "tags": "0100011001001011101011011001110111101000011011110111000011000001101010102222111211211221221221212221112212222111221111111222111212112121212222111111111111111111111111111", "positions_angstrom": [[2.609, 7.785, 8.533], [9.604, 3.024, 10.212], [5.663, 5.964, 8.75], [4.306, 8.141, 6.585], [8.296, 1.01, 6.421], [8.542, 7.605, 12.393], [9.934, 2.219, 15.699], [8.242, 5.737, 7.745], [5.286, 4.387, 8.684], [9.449, 6.446, 13.047], [10.488, 8.053, 6.699], [6.395, 3.799, 7.674], [2.962, 2.486, 11.725], [2.153, 3.563, 5.965], [0.102, 6.994, 14.081], [1.038, 9.585, 9.823], [1.126, 5.632, 11.381], [8.825, 5.439, 6.258], [1.265, 8.045, 9.384], [3.838, 4.085, 8.022], [4.005, 1.461, 9.421], [2.054, 5.519, 12.672], [0.274, 1.742, 6.255], [9.301, 3.673, 15.85], [7.264, 0.221, 13.143], [6.728, 1.001, 6.752], [0.624, 3.317, 6.499], [6.065, 10.043, 12.237], [7.782, 7.107, 9.951], [9.687, 0.505, 11.125], [6.477, 1.127, 8.38], [5.347, 0.524, 9.368], [10.067, 5.581, 11.822], [5.966, 0.417, 10.858], [5.481, 3.888, 10.217], [6.797, 8.0, 7.769], [0.54, 3.308, 9.609], [1.538, 8.068, 6.181], [9.853, 0.628, 8.449], [2.889, 5.972, 6.51], [6.051, 10.086, 6.328], [3.105, 9.908, 12.804], [1.325, 1.686, 9.842], [4.785, 4.361, 5.605], [2.968, 10.4, 11.222], [1.42, 4.413, 10.35], [2.905, 1.386, 10.598], [0.112, 0.38, 9.841], [9.567, 6.902, 5.961], [2.613, 8.403, 13.03], [7.739, 0.46, 14.734], [7.26, 7.268, 11.473], [9.976, 4.324, 5.929], [4.895, 9.647, 8.649], [7.15, 6.618, 8.562], [6.222, 2.207, 5.768], [2.271, 0.513, 13.638], [1.298, 7.059, 10.628], [7.487, 4.775, 5.496], [0.604, 3.731, 8.053], [3.409, 4.463, 6.488], [5.507, 8.925, 7.331], [6.265, 3.812, 6.054], [6.143, 4.287, 11.666], [6.283, 8.522, 11.731], [0.049, 7.833, 8.35], [8.589, 5.538, 14.036], [2.859, 7.511, 6.949], [0.204, 2.852, 12.764], [9.984, 9.557, 6.35], [9.115, 1.397, 14.462], [9.77, 0.587, 6.842], [9.159, 3.536, 22.144], [2.166, 8.787, 22.151], [7.41, 10.2, 22.63], [3.91, 1.141, 24.158], [9.484, 9.632, 18.322], [8.338, 8.434, 17.069], [2.228, 8.784, 20.012], [5.661, 2.288, 23.732], [0.238, 2.223, 20.055], [6.72, 1.373, 15.568], [3.915, 8.832, 24.11], [9.205, 8.773, 20.121], [3.786, 7.524, 20.191], [2.163, 6.065, 22.342], [7.412, 6.391, 24.154], [3.772, 2.212, 20.023], [7.411, 4.95, 22.628], [2.162, 3.537, 22.147], [3.826, 1.869, 16.588], [5.664, 3.534, 22.146], [3.911, 10.2, 22.633], [5.824, 6.579, 19.301], [9.161, 8.785, 22.148], [7.401, 5.657, 18.502], [0.413, 6.391, 24.156], [5.66, 0.813, 22.344], [7.412, 1.142, 24.154], [0.337, 10.069, 20.522], [2.109, 3.439, 20.02], [2.385, 7.592, 18.152], [9.16, 2.288, 23.729], [3.913, 3.583, 24.104], [3.801, 4.716, 20.415], [2.164, 7.536, 23.734], [2.162, 0.815, 22.343], [0.411, 1.143, 24.156], [3.913, 6.389, 24.154], [1.909, 2.282, 18.217], [7.67, 2.07, 20.176], [8.721, 7.048, 19.278], [0.412, 10.202, 22.632], [3.912, 4.95, 22.628], [9.116, 3.437, 20.111], [1.91, 4.922, 18.493], [5.638, 8.649, 19.845], [3.653, 0.917, 18.413], [7.372, 9.559, 20.559], [5.617, 1.499, 18.449], [0.382, 4.768, 20.536], [5.662, 7.537, 23.73], [2.162, 2.288, 23.732], [0.411, 8.833, 24.107], [5.921, 2.902, 19.986], [4.048, 10.021, 20.282], [9.317, 4.66, 18.441], [9.162, 0.812, 22.342], [3.893, 5.976, 18.803], [5.66, 8.785, 22.145], [10.733, 6.16, 18.794], [10.208, 7.121, 17.088], [5.662, 6.062, 22.339], [9.801, 1.428, 17.082], [7.409, 8.834, 24.104], [4.116, 4.314, 17.414], [7.412, 3.584, 24.106], [6.79, 8.75, 18.163], [0.409, 3.584, 24.103], [0.411, 4.952, 22.629], [9.162, 7.537, 23.733], [9.162, 6.064, 22.342], [1.94, 10.222, 18.554], [0.276, 0.752, 18.679], [4.593, 4.539, 14.233], [2.199, 6.845, 14.237], [3.424, 8.15, 17.047], [5.661, 2.669, 16.693], [3.35, 3.631, 14.584], [9.042, 2.216, 12.019], [2.389, 3.686, 16.681], [7.34, 3.277, 12.01], [8.109, 9.567, 15.452], [7.836, 6.427, 16.68], [2.678, 8.291, 15.741], [6.501, 3.856, 18.218], [9.672, 5.609, 15.719], [6.544, 5.852, 11.779], [1.352, 5.257, 15.738], [4.928, 4.153, 12.767], [7.419, 4.663, 20.476], [4.134, 5.974, 14.363], [5.729, 4.122, 15.132], [4.433, 7.011, 17.034], [4.709, 10.088, 13.104], [1.978, 2.444, 13.496], [4.11, 9.413, 17.593], [0.578, 7.581, 20.12], [1.04, 2.402, 15.394]]}, "run_times": ["melt and quench of 2 cells with the learned potential PET-MAD, 64 runs (169 atoms): 2,249 to 5,240 s each on 4 vCPUs (AMD EPYC, Intel Xeon).", "r²SCAN relaxation, 126 runs (169 atoms): 118 to 813 s each on 16 vCPUs (AMD EPYC, Intel Xeon).", "HSE06 single point, 3 runs (169 atoms): 500 to 731 s each on 16 vCPUs (AMD EPYC)."]}